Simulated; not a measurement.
{"formula": "Hf3Ni4Sb4", "space_group": "I-42m", "property": "band gap under pressure", "method": {"name": "r²SCAN, from cells of slightly less and more volume with the shape and atoms relaxed, at 0 K", "program": "dft", "known_error": "In our tests of r²SCAN on nine mostly stiff crystals without moments, the gap's dE/d ln V was on average 1.0 eV from the measured one and its dE/dP 7 meV per GPa, though a soft crystal's error per GPa can be many times that."}, "notes": ["The slopes leave out spin–orbit coupling, which can change them."], "caution": "Some of these results are doubtful; see the notes after them.", "values": {"gap_slope_with_pressure_meV_per_GPa": 3.0, "gap_slope_with_log_volume_eV": -0.37, "least_direct_gap_slope_with_log_volume_eV": -0.82, "hydrostatic_bulk_modulus_GPa": 122}, "structure": {"cell": {"a": 6.04, "c": 11.932}, "sites": [["Hf", "2a", 0, 0, 0], ["Hf", "4d", 0, 0.5, 0.25], ["Ni", "8i", 0.2393, 0.2393, 0.1292], ["Sb", "4c", 0, 0.5, 0], ["Sb", "4e", 0, 0, 0.2627]], "relaxed_in": "r²SCAN", "starting_structure": "a calculated one from the Open Quantum Materials Database"}, "ground_state": {"method": "r²SCAN", "program": "dft", "energy_above_hull_meV_per_atom": 0, "band_gap_eV": 0.79, "band_gap_with_spin_orbit_eV": 0.77, "magnetic_order": "none"}, "notes_on_the_results": {"notes": ["With 2% less and more volume (steps of 0.02 in ln V), and the shape and atoms relaxed, the pressure changes by +2.55 and −2.33 GPa, which is a bulk modulus of 122 GPa. Each 1% of volume changes a by 0.33% and c by 0.35%.", "The r²SCAN gap changes by +4 meV when squeezed and by −11 meV when stretched, so dE/d ln V is −0.37 eV and dE/dP is 3.0 meV per GPa. The two sides differ, so that slope is rough.", "The least direct gap changes by +16 meV when squeezed and by −17 meV when stretched, so its dE/d ln V is −0.82 eV and its dE/dP is 6.7 meV per GPa.", "A slope of under 1 eV in the volume is within the method's error, so even its sign is unsure.", "The remaining notes are on the crystal's structure and ground state.", "Without spin–orbit coupling, a narrow gap in r²SCAN of a compound of Sb, Te, Hg or Tl can be too wide as well as too narrow."]}, "run_times": {"this_property": ["r²SCAN relaxation in a fixed cell, 5 runs (11 atoms, 200 k-points): from 10 s (1 step) to 22 s (4 steps) on 16 vCPUs (AMD EPYC), summing to 73 s.", "r²SCAN single point with band energies, 3 runs (11 atoms, 5×5×5 k-mesh): from 25 s (bands at 40 k-points) to 34 s (bands at 39 k-points) on 4 vCPUs (AMD EPYC), summing to 92 s.", "Together these used 26 vCPU-minutes."]}}